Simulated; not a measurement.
{"formula": "SiP", "space_group": "Cmc2_1", "property": "relaxed structure and ground state", "method": {"name": "RPBE", "program": "dft", "in_general": "The crystal is relaxed with density functional theory in a plane-wave PAW code, using RPBE, a GGA functional, with spin. DFT starts from a learned potential's guess (PET-MAD or PET-OMat) where that lies near the starting structure, and from the starting structure too where the guess goes far. A few collinear magnetic orders are tried wherever a moment survives, and the relaxation keeps the starting symmetry unless such an order lowers it. All this is at 0 K, for perfectly ordered crystals, without zero-point energy, spin–orbit coupling, a Hubbard U or long-range dispersion forces."}, "caution": "Some of these results are doubtful; see the notes after them.", "values": {"volume_Å3_per_atom": 28.21, "density_g_per_cm3": 1.74, "formation_energy_eV_per_atom": -0.19, "band_gap_eV": 1.88, "least_direct_gap_eV": 1.93, "magnetic_order": "none"}, "structure": {"cell": {"a": 3.558, "b": 20.737, "c": 18.35}, "sites": [["Si", "4a", 0, 0.0656, 0], ["Si", "4a", 0, 0.177, 0.0318], ["Si", "4a", 0, 0.196, 0.5861], ["Si", "4a", 0, 0.199, 0.4575], ["Si", "4a", 0, 0.4385, 0.9456], ["Si", "4a", 0, 0.4416, 0.0743], ["P", "4a", 0, -0.0054, 0.6066], ["P", "4a", 0, 0.108, 0.3868], ["P", "4a", 0, 0.2371, 0.9251], ["P", "4a", 0, 0.3044, 0.6088], ["P", "4a", 0, 0.3506, 0.145], ["P", "4a", 0, 0.4531, 0.423]], "relaxed_in": "RPBE", "starting_structure": "a measured one from the Crystallography Open Database", "before_relaxation": {"space_group": "Cmc2_1", "cell": {"a": 3.526, "b": 20.563, "c": 13.666}, "sites": [["Si", "4a", 0, 0.06, 0], ["Si", "4a", 0, 0.1707, 0.0422], ["Si", "4a", 0, 0.2019, 0.6147], ["Si", "4a", 0, 0.2048, 0.443], ["Si", "4a", 0, 0.4326, 0.9279], ["Si", "4a", 0, 0.4358, 0.0994], ["P", "4a", 0, 0.0003, 0.6423], ["P", "4a", 0, 0.1138, 0.3497], ["P", "4a", 0, 0.231, 0.9001], ["P", "4a", 0, 0.3104, 0.6447], ["P", "4a", 0, 0.3445, 0.1928], ["P", "4a", 0, 0.4588, 0.3975]]}}, "measured": ["Measured at an unlisted temperature: a = 3.526 Å, b = 20.563 Å and c = 13.666 Å (Li et al., CrystEngComm, 2017; COD 7229436). The relaxed volume is 36.6% larger. In the measured cell, the relaxed fractional coordinates put the farthest atom 0.59 Å from its measured place."], "notes_on_the_results": {"notes": ["Relaxed SiP: space group Cmc2_1, 24 atoms in the primitive cell, 28.21 Å³ per atom, 1.74 g/cm³", "Neighbours: Si1, Si2, Si3, Si4, Si5 and Si6 have 3 P at 2.29 to 2.32 Å and 1 Si at 2.36 to 2.38 Å [SiP₃, with angles of 101, 102, 109 and 115°]. P1, P2, P3, P4, P5 and P6 have 3 Si at 2.29 to 2.32 Å.", "The strongest bonds, judged by their lengths, form layers, and the shortest contact between those is P–P at 5.53 Å.", "DFT ends in this structure from a learned potential's guess, which lay near the starting structure.", "Formation energy: −0.190 eV per atom, from Si (space group Fd-3m) and black P (space group Cmce; measured enthalpies usually start from red P or else from white P, which lies higher).", "Magnetism: no moments survive from a start with parallel spins.", "Band gap (RPBE): 1.88 eV, indirect, from a point near k = (0.1, 0.74, 0.04) to Γ. At their nearest, the two edges' k-points lie 0.28 Å⁻¹ apart. The least direct gap is 1.93 eV, at a point near k = (0, 0.75, 0). Here k is in the reciprocal axes of the conventional cell."], "on_the_method": {"caveats": ["Its layers, chains or molecules are all but unbound in this functional, so its volume probably depends on where the relaxation stopped."]}}, "run_times": {"this_calculation": ["RPBE single point (24 atoms, 20 k-points, spin-polarised): 17 s on 4 vCPUs (AMD EPYC).", "RPBE relaxation (24 atoms, 20 k-points, 23 steps): 4.7 min on 4 vCPUs (Intel Xeon).", "RPBE relaxation, 2 runs (24 atoms, 2 steps): 8 s (20 k-points) and 16 s (96 k-points) on 16 vCPUs (AMD EPYC).", "RPBE single point with band energies, 3 runs (24 atoms, 20 k-points): from 12 s (bands at 29 k-points) to 42 s (bands at 25 k-points) on 16 vCPUs, summing to 94 s.", "Together these used 51 vCPU-minutes."]}}